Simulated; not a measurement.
{"material": "TiOsGe", "space_group": "Ima2 (46)", "method": "Plane-wave PAW DFT in our DFT code, on a perfect, fully ordered crystal, which may really be disordered, or stable only at another pressure or temperature. The main method, r²SCAN, relaxed it at 0 K within its space group, and searched its primitive cell for a lower electronic or magnetic state. Its Fermi surface is in r²SCAN, PBEsol, LAK (the meta-GGA of Lebeda, Aschebrock and Kümmel), HSE06 and r²SCAN with spin–orbit coupling, all from that structure and any moments, with no further search. Spin–orbit coupling is left out unless it's named. The interpolated bands were cut into sheets at a row of energies, for a thermal mean at 295 K, and Chambers's formula was summed over the electrons' semiclassical orbits on them, without magnetic breakdown. Except in any section on phonons, the scattering isn't calculated. Every state is assumed to have either the same mean free path λ or the same relaxation time, whose size then cancels from the weak-field Hall coefficient. In r²SCAN with spin–orbit coupling the sheets are the program's coarser ones, since the run with the usual ones failed. The Hall tensors for assumed scattering in r²SCAN with spin–orbit coupling, at 295 K, and any bands' parts of them, come instead from further runs, in which our own code summed the weak-field limit of Chambers's formula over the sheets' triangles, with no orbits. Those sheets were cut at the usual accuracy.", "definitions": "The Hall tensor R is that of E = (R B) × J, and is negative for electrons. Its mean is a third of its trace. The Hall density is 1/|eR|, from that mean, and counts the carriers only for a single round pocket. ρλ is the resistivity times an equal path, and its mean is that of the mean conductivity. The Hall mobility is the size of the mean R over the mean resistivity, so in an anisotropic metal it mixes directions. It's left out where the anisotropy is extreme, or puts it above the mobility for every choice of axes. The ballistic conductance is per area of the named plane. x lies along a, y in the plane of a and b, and z at right angles to both.", "tests": "Our tests, as shares of a Hall tensor's largest component (or of 0.5e-10 m³/C, if that is more), for assumed scattering: in the main method, finer meshes and sheets moved about 4,000 metals' tensors at 0 K by a median 0.3%, about one in 100 by over 10%, and the worst by 56%. Our own sum over the triangles stands in for the orbits where the usual sheets failed, where ρλ differs over tenfold between directions, or where the tensors at 0 and 295 K lie very far apart. In PBEsol, VASP with BoltzTraP2 repeated 131 cells of up to 8 atoms within a median 2.5% for equal paths and 5% for equal times, though a tenth were over about 20% off, and the worst 73%. The finer settings moved the mean transverse magnetoresistance at 100 T nm by a median 0.3% of itself and up to 20%, where it's over 0.001%. HSE06's k-mesh is twice as coarse as the others', and neither it nor the phonons' meshes were tested.", "lab_check": "Our Hall coefficients missed their lab check, which was fixed beforehand for equal paths. In 15 nonmagnetic compounds at room temperature, two of them silicides and none an aluminide, the main method's differed from the measured ones by a median 59%, with one sign wrong, and 5 of 14 elements' signs were wrong too. For equal times the compounds' differed by 57%, with no sign wrong. With the phonons' own scattering they differed by 39%, with no sign wrong, in the 14 that gave a value. Most of the measurements are of films or were read off figures, and three doubtful ones were left out. Other studies of three of our worst misses, which we looked for only afterwards, differ from those used by up to tenfold and lie nearer to ours, so these figures may overstate our errors up to twofold.", "doubts": ["Some of these results are doubtful; see the notes after them."], "with_the_phonons'_scattering": "Its phonons weren't calculated, so its stability is unchecked too.", "Hall_coefficient_at_295_K_for_assumed_scattering_1e-10_m3_C": {"r²SCAN": {"equal_mean_free_paths": {"field along a": -1.88, "field along b": 12.2, "field along c": -8.63, "mean": 0.572}, "equal_relaxation_times": {"field along a": -9.06, "field along b": 5.74, "field along c": -2.92, "mean": -2.08}}, "PBEsol": {"equal_mean_free_paths": {"field along a": -1.41, "field along b": 9.89, "field along c": -8.46, "mean": 0.008}, "equal_relaxation_times": {"field along a": -7.75, "field along b": 3.93, "field along c": -3.88, "mean": -2.57}}, "LAK": {"equal_mean_free_paths": {"field along a": -2.32, "field along b": 11.6, "field along c": -7.93, "mean": 0.438}, "equal_relaxation_times": {"field along a": -10.4, "field along b": 5.53, "field along c": -0.769, "mean": -1.87}}, "HSE06": {"equal_mean_free_paths": {"field along a": -0.218, "field along b": 17.1, "field along c": -3.81, "mean": 4.35}, "equal_relaxation_times": {"field along a": -10.1, "field along b": 10.6, "field along c": 2.69, "mean": 1.05}}, "r²SCAN with spin–orbit coupling": {"equal_mean_free_paths": {"field along a": -4.03, "field along b": 7.08, "field along c": -9.29, "mean": -2.08}, "equal_relaxation_times": {"field along a": -9.93, "field along b": 3.94, "field along c": -5.14, "mean": -3.71}}}, "its_mean_for_equal_paths": {"sign": "The methods disagree on its sign.", "range_across_methods_1e-10_m3_C": 6.43, "as_percent_of_their_mean_size": 430.0, "equal_times_give_the_opposite_sign_in": ["r²SCAN", "LAK"]}, "from_that_mean": {"HSE06": {"sign": "as of holes", "Hall_density_1e22_per_cm3": 1.43, "Hall_density_per_atom": 0.215, "Hall_mobility_for_each_nm_of_path_cm2_V_s": 0.72}, "r²SCAN with spin–orbit coupling": {"sign": "as of electrons", "Hall_density_1e22_per_cm3": 3.0, "Hall_density_per_atom": 0.449, "Hall_mobility_for_each_nm_of_path_cm2_V_s": 0.421}}, "by_band_in_r²SCAN_for_equal_paths": {"about": "The bands near the Fermi level, upwards in energy, but for those with next to no part. Two that a screw axis sticks together on a face of the zone count as one.", "bands": [{"percent_of_the_conductivity": 0.4, "part_of_the_mean_Hall_coefficient_1e-10_m3_C": 0.638}, {"percent_of_the_conductivity": 52.4, "part_of_the_mean_Hall_coefficient_1e-10_m3_C": 16.3}, {"percent_of_the_conductivity": 44.5, "part_of_the_mean_Hall_coefficient_1e-10_m3_C": -11.2}, {"percent_of_the_conductivity": 2.7, "part_of_the_mean_Hall_coefficient_1e-10_m3_C": -5.11}]}, "magnetoresistance": {"about": "The rise of the resistivity in a field, in % and to no finer than 0.001, for equal paths. It depends only on the field times the path. A mean is over fields and currents along x, y and z. These values have no lab check.", "transverse_mean": {"r²SCAN": {"100 T nm": 1.8, "1000 T nm": 56.0}, "PBEsol": {"100 T nm": 1.8, "1000 T nm": 56.0}, "LAK": {"100 T nm": 1.8, "1000 T nm": 59.0}, "HSE06": {"100 T nm": 1.7, "1000 T nm": 59.0}, "r²SCAN with spin–orbit coupling": {"100 T nm": 1.8, "1000 T nm": 54.0}}, "longitudinal_mean": {"r²SCAN": {"100 T nm": 0.5, "1000 T nm": 10.0}, "PBEsol": {"100 T nm": 0.48, "1000 T nm": 11.0}, "LAK": {"100 T nm": 0.44, "1000 T nm": 9.7}, "HSE06": {"100 T nm": 0.43, "1000 T nm": 8.5}, "r²SCAN with spin–orbit coupling": {"100 T nm": 0.48, "1000 T nm": 11.0}}, "in_r²SCAN_at_100_T_nm": {"field along x": {"current along x": 0.21, "current along y": 1.0, "current along z": 0.93}, "field along y": {"current along x": 2.3, "current along y": 0.83, "current along z": 1.7}, "field along z": {"current along x": 2.1, "current along y": 2.7, "current along z": 0.46}}}, "Fermi_surface": {"r²SCAN": {"rho_lambda_1e-16_ohm_m2": {"along a": 29.3, "along b": 77.7, "along c": 68.0, "mean": 48.6}, "mean_speed_1e5_m_s": 2.66, "ballistic_conductance_1e15_S_m2": {"(001)": 0.118, "(100)": 0.205, "(010)": 0.102, "(110)": 0.192, "(101)": 0.169, "(011)": 0.121, "(111)": 0.166}}, "PBEsol": {"rho_lambda_1e-16_ohm_m2": {"along a": 28.0, "along b": 72.3, "along c": 63.7, "mean": 45.9}, "mean_speed_1e5_m_s": 2.43, "ballistic_conductance_1e15_S_m2": {"(001)": 0.126, "(100)": 0.217, "(010)": 0.111, "(110)": 0.202, "(101)": 0.178, "(011)": 0.129, "(111)": 0.175}}, "LAK": {"rho_lambda_1e-16_ohm_m2": {"along a": 30.8, "along b": 79.3, "along c": 73.5, "mean": 51.1}, "mean_speed_1e5_m_s": 2.78, "ballistic_conductance_1e15_S_m2": {"(001)": 0.111, "(100)": 0.194, "(010)": 0.098, "(110)": 0.183, "(101)": 0.16, "(011)": 0.113, "(111)": 0.157}}, "HSE06": {"rho_lambda_1e-16_ohm_m2": {"along a": 35.6, "along b": 92.4, "along c": 93.5, "mean": 60.4}, "mean_speed_1e5_m_s": 3.59, "ballistic_conductance_1e15_S_m2": {"(001)": 0.0896, "(100)": 0.166, "(010)": 0.0826, "(110)": 0.157, "(101)": 0.135, "(011)": 0.0924, "(111)": 0.133}}, "r²SCAN with spin–orbit coupling": {"rho_lambda_1e-16_ohm_m2": {"along a": 31.1, "along b": 73.7, "along c": 66.5, "mean": 49.4}, "mean_speed_1e5_m_s": 2.54, "ballistic_conductance_1e15_S_m2": {"(001)": 0.119, "(100)": 0.195, "(010)": 0.107, "(110)": 0.185, "(101)": 0.165, "(011)": 0.121, "(111)": 0.163}}}, "at_0_K": {"Hall_coefficient_1e-10_m3_C": {"r²SCAN": {"equal_mean_free_paths": {"field along a": -1.27, "field along b": 14.5, "field along c": -13.4, "mean": -0.045}, "equal_relaxation_times": {"field along a": -10.4, "field along b": 6.79, "field along c": -3.74, "mean": -2.46}}, "PBEsol": {"equal_mean_free_paths": {"field along a": -1.51, "field along b": 11.6, "field along c": -14.8, "mean": -1.58}, "equal_relaxation_times": {"field along a": -7.9, "field along b": 4.9, "field along c": -5.09, "mean": -2.7}}, "LAK": {"equal_mean_free_paths": {"field along a": 1.17, "field along b": 17.4, "field along c": -11.3, "mean": 2.43}, "equal_relaxation_times": {"field along a": -11.0, "field along b": 6.3, "field along c": -1.01, "mean": -1.91}}, "HSE06": {"equal_mean_free_paths": {"field along a": 5.16, "field along b": 40.8, "field along c": 6.35, "mean": 17.4}, "equal_relaxation_times": {"field along a": -12.0, "field along b": 11.5, "field along c": 4.61, "mean": 1.35}}, "r²SCAN with spin–orbit coupling": {"equal_mean_free_paths": {"field along a": -4.32, "field along b": 5.88, "field along c": -10.9, "mean": -3.11}, "equal_relaxation_times": {"field along a": -10.6, "field along b": 5.22, "field along c": -4.83, "mean": -3.4}}}, "largest_change_of_a_component_with_finer_meshes_and_sheets_in_r²SCAN": {"equal_mean_free_paths": {"1e-10_m3_C": 0.068, "percent_of_the_largest_component": 0.5}, "equal_relaxation_times": {"1e-10_m3_C": 0.037, "percent_of_the_largest_component": 0.4}}}, "copper_calculated_likewise": {"Hall_coefficient_at_295_K_1e-10_m3_C": {"with_the_phonons'_scattering": {"r²SCAN": -0.399, "PBEsol": -0.389, "RPBE": -0.477}, "equal_mean_free_paths": {"r²SCAN": -0.357, "PBEsol": -0.358, "LAK": -0.35, "HSE06": -0.375}, "equal_relaxation_times": {"r²SCAN": -0.452, "PBEsol": -0.453, "LAK": -0.444, "HSE06": -0.472}}, "transverse_magnetoresistance_at_100_T_nm_percent": {"r²SCAN": 0.027, "PBEsol": 0.027, "LAK": 0.027, "HSE06": 0.028}}, "structure_in_r²SCAN": {"conventional_cell": {"lengths_A": [7.2283, 11.3337, 6.5763], "angles_deg": [90.0, 90.0, 90.0]}, "primitive_vectors_A": [[-3.6142, 5.6669, 3.2882], [3.6142, -5.6669, 3.2882], [3.6142, 5.6669, -3.2882]], "fractional_sites": [["Ti", 0.001, 0.2501, 0.2509], ["Ti", 0.9992, 0.7501, 0.7491], ["Ti", 0.5739, 0.5946, 0.4794], ["Ti", 0.1152, 0.0946, 0.5206], ["Ti", 0.5758, 0.1311, 0.9448], ["Ti", 0.1863, 0.6311, 0.0552], ["Os", 0.3305, 0.3305, 0.0], ["Os", 0.3305, 0.8305, 0.5], ["Os", 0.8343, 0.2495, 0.6676], ["Os", 0.5819, 0.1667, 0.3324], ["Os", 0.5819, 0.7495, 0.9152], ["Os", 0.8343, 0.6667, 0.0848], ["Ge", 0.6281, 0.8394, 0.2886], ["Ge", 0.5508, 0.3394, 0.7114], ["Ge", 0.2471, 0.5865, 0.6736], ["Ge", 0.913, 0.5736, 0.3264], ["Ge", 0.913, 0.0865, 0.8394], ["Ge", 0.2471, 0.0736, 0.1606]]}, "notes_on_the_results": {"doubts": ["In HSE06 the program warned of a possible lower state, with a gap or unpaired spins, though true metals can get that warning too. None was searched for.", "The mean Hall coefficient's sign depends on the scattering: r²SCAN's for equal paths is the opposite of that for equal times, and so may be wrong.", "In r²SCAN its bands' parts of the mean Hall coefficient for equal paths nearly cancel, so unequal scattering could change even its sign.", "In r²SCAN its ρλ differs 2.7-fold between directions, so a polycrystal's Hall coefficient can lie far from this mean."]}, "run_times": ["relaxation of the crystal in our DFT code, with no result as it ran out of memory: 124 s on 32 vCPUs (Intel Xeon).", "relaxation of the crystal in our DFT code, with no result as it ran out of memory: 685 s on 60 vCPUs (Intel Xeon).", "r²SCAN relaxation of the crystal, with a search for lower electronic states, in our DFT code (18 atoms): 346 s on 32 vCPUs (AMD EPYC 9755).", "r²SCAN Fermi sheets at 295 K, with their orbits in a magnetic field, in our DFT code (18 atoms): 868 s on 16 vCPUs (Intel Xeon).", "r²SCAN Fermi sheets at 0 K, with their orbits in a magnetic field, in our DFT code, 2 runs (18 atoms): 350 to 606 s each on 16 vCPUs (Intel Xeon).", "PBEsol Fermi sheets at 295 K, with their orbits in a magnetic field, in our DFT code (18 atoms): 186 s on 16 vCPUs (AMD EPYC).", "PBEsol Fermi sheets at 0 K, with their orbits in a magnetic field, in our DFT code (18 atoms): 84 s on 16 vCPUs (AMD EPYC).", "LAK Fermi sheets at 295 K, with their orbits in a magnetic field, in our DFT code (18 atoms): 459 s on 16 vCPUs (Intel Xeon).", "LAK Fermi sheets at 0 K, with their orbits in a magnetic field, in our DFT code (18 atoms): 108 s on 16 vCPUs (AMD EPYC).", "HSE06 Fermi sheets at 295 K, with their orbits in a magnetic field, in our DFT code (18 atoms): 841 s on 16 vCPUs (Intel Xeon).", "HSE06 Fermi sheets at 0 K, with their orbits in a magnetic field, in our DFT code (18 atoms): 985 s on 16 vCPUs (Intel Xeon).", "r²SCAN with spin–orbit coupling Fermi sheets at 295 K, with their orbits in a magnetic field, in our DFT code, in which at least one calculation stopped for want of memory, 2 runs: 327 to 783 s each on 16 vCPUs (AMD EPYC, Intel Xeon).", "r²SCAN with spin–orbit coupling Fermi sheets at 295 K, with their orbits in a magnetic field, in our DFT code (18 atoms): 306 s on 32 vCPUs (Intel Xeon).", "r²SCAN with spin–orbit coupling Fermi sheets at 0 K, with their orbits in a magnetic field, in our DFT code, in which at least one calculation stopped for want of memory: 799 s on 16 vCPUs (AMD EPYC).", "r²SCAN with spin–orbit coupling Fermi sheets at 0 K, with their orbits in a magnetic field, in our DFT code (18 atoms): 347 s on 32 vCPUs (AMD EPYC).", "r²SCAN with spin–orbit coupling Fermi sheets at 295 K, for the sum over their triangles, in our DFT code, in which at least one calculation stopped for want of memory: 305 s on 16 vCPUs (AMD EPYC).", "r²SCAN with spin–orbit coupling Fermi sheets at 295 K, for the sum over their triangles, in our DFT code, in which at least one calculation stopped for want of memory (18 atoms): 622 s on 32 vCPUs (AMD EPYC).", "r²SCAN with spin–orbit coupling Fermi sheets at 295 K, for the sum over their triangles, in our DFT code (18 atoms): 1,677 s on 32 vCPUs (AMD EPYC)."]}